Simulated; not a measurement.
{"formula": "Ba2TiNbO6", "space_group": "Fm-3m", "property": "relaxed structure and formation energy", "method": {"name": "r²SCAN", "program": "dft", "known_error": "On oxides and halides in our tests, it missed measured formation enthalpies by 0.07 eV per atom and volumes by 1% on average. Its competing phases and elements may have used any of our builds. Put on one zero, their energies agreed within 0.13 meV per atom in nine of ten, but about one magnetic run in fifty ended in another state."}, "notes": ["A learned potential took the relaxation's first steps, and DFT finished it. No distortion of lower symmetry was looked for, except any that an order of spins or orbitals brings, so the crystal may be unstable against one.", "The hull is built from a list of measured and predicted phases of these elements, in the same method. Most of those were relaxed by a learned potential and then loosely by DFT, which in a few left the potential's cell as it was.", "In our tests the cohesive energies of 22 transition metals missed by 0.4 eV per atom on average, and a compound carries its elements' errors in proportion.", "The states at the Fermi level are averaged over about 0.1 eV.", "The formation energy is relative to bcc Ba, ω-Ti (lower in r²SCAN than its usual form), bcc Nb and O₂ molecules.", "Our list of phases has no other structure of this formula, so none was compared."], "values": {"formation_energy_eV_per_atom": -3.28, "energy_above_hull_meV_per_atom": 0, "cohesive_energy_eV_per_atom": 6.5, "band_gap_eV": 0.0, "states_at_fermi_level_per_eV_per_atom": 0.23, "unenhanced_sommerfeld_coefficient_mJ_per_K2_per_mol_of_atoms": 0.54, "density_g_per_cm3": 6.4, "volume_Å3_per_atom": 13.27, "magnetic_order": "none", "dimensions_of_bonding": 3, "is_polar": false, "nearest_neighbours_Å": {"Ti–O": 2.02, "Nb–O": 2.03, "Ba–O": 2.86}, "neighbours": {"Ba": "12 O at 2.86 Å [BaO₁₂ cuboctahedron]", "Ti": "6 O at 2.02 Å [TiO₆ octahedron]", "Nb": "6 O at 2.03 Å [NbO₆ octahedron]", "O": "1 Ti at 2.02 Å, 1 Nb at 2.03 Å (Ti–O–Nb 180°) and 4 Ba at 2.86 Å"}, "shortest_distances_of_other_pairs_Å": {"Ba–Ti": 3.51, "Ba–Nb": 3.51}, "lowest_mixture_of_other_formulas": [{"formula": "Ba3Ti2NbO9", "space_group": "P-3m1", "share_of_atoms": 0.5, "formation_energy_eV_per_atom": -3.327, "structure_is_from": "Alexandria"}, {"formula": "Ba3TiNb2O9", "space_group": "P-3m1", "share_of_atoms": 0.5, "formation_energy_eV_per_atom": -3.228, "structure_is_from": "Alexandria"}], "energy_above_that_mixture_meV_per_atom": -3}, "structure": {"cell": {"a": 8.097}, "sites": [["Ba", "8c", 0.25, 0.25, 0.25], ["Ti", "4a", 0, 0, 0], ["Nb", "4b", 0.5, 0.5, 0.5], ["O", "24e", 0.2493, 0, 0]], "relaxed_in": "r²SCAN", "before_relaxation": {"source": "a calculated one from the Alexandria database", "space_group": "Fm-3m", "cell": {"a": 8.192}, "sites": [["Ba", "8c", 0.25, 0.25, 0.25], ["Ti", "4a", 0, 0, 0], ["Nb", "4b", 0.5, 0.5, 0.5], ["O", "24e", 0.2484, 0, 0]]}}, "notes_on_the_results": {"notes": ["In r²SCAN+U the crystal comes out ferromagnetic instead.", "Through its 12 O, Ba shares faces with 6 Ba, 4 Ti and 4 Nb, and corners with 12 Ba. Through its 6 O, Ti shares faces with 8 Ba, and corners with 6 Nb. Through its 6 O, Nb shares faces with 8 Ba, and corners with 6 Ti.", "The relaxed crystal is itself among the listed phases, one from Alexandria.", "No lower state came from starting with parallel or opposed spins. The first, coarse run had moments, which died in the relaxation."]}, "run_times": {"relaxation_and_ground_state": ["The learned potential PET-MAD, first guess at the structure, which DFT may not use (10 atoms): 19 s on 4 vCPUs (AMD EPYC).", "r²SCAN single point, 12 runs: from 5 s (10 atoms, 5×5×5 k-mesh, light settings) to 27 s (20 atoms, 64 k-points, spin-polarised, light settings) on 4 vCPUs (AMD EPYC), summing to 2.4 min.", "r²SCAN relaxation, 2 runs (10 atoms, 7×7×7 k-mesh, spin-polarised, 4 steps): 7 to 16 s each on 16 vCPUs.", "r²SCAN single point with band energies (10 atoms, 7×7×7 k-mesh, bands at 72 k-points): 7 s on 4 vCPUs (AMD EPYC).", "Together these used 17 vCPU-minutes."]}}